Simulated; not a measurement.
{"formula": "Ti2Ni9Cu", "space_group": "P4/mmm", "property": "magnetocrystalline anisotropy and orbital moments", "method": {"name": "r²SCAN with spin–orbit coupling, in the projected form, by second variation, summed by tetrahedra, without the spins' canting", "program": "dft", "known_error": "On 20 ferromagnetic metals in our tests, given their measured structures and orders, it had the measured easy direction for 16 and the anisotropy constant within a factor of two for 10, but another order can reverse its sign. r²SCAN has no unique form for spins that can tilt. On 60 random magnets with small cells, in the DFT code but with smearing, older PAW data and coarser k-meshes, the spin–orbit part in its multicollinear form, which we trust less, differed from the projected form's by a median of 21%, and had the other sign for 6."}, "notes": ["The anisotropy is for 0 K, and includes the dipolar energy. We haven't tested the orbital moments against measurements.", "An element's sites are numbered as they come in the structure.", "The remaining notes are on the crystal's structure and ground state.", "r²SCAN can give a metal moments that are too large, or that the real one lacks, and can choose the wrong order."], "caution": "Some of these results are doubtful; see the notes after them.", "values": {"anisotropy_constant_MJ_per_m3": 0.023, "anisotropy_energy_meV_per_magnetic_atom": 0.0038, "easy_axis": "c", "direction_is_clear_of_the_k_point_error": false, "spin_magnetisation_T": 0.17, "orbital_moments_μB": {"spins along c": {"Ti": -0.003, "Ni1": 0.053, "Ni2": 0.001, "Ni3": 0.005, "Ni4": 0.023, "Cu": 0.006}, "spins along a": {"Ti": -0.002, "Ni1": 0.057, "Ni2": 0.002, "Ni3": 0.004, "Ni4": 0.021, "Cu": 0.004}}}, "structure": {"cell": {"a": 3.554, "c": 10.609}, "sites": [["Ti", "2g", 0, 0, 0.3281], ["Ni", "1c", 0.5, 0.5, 0], ["Ni", "2e", 0, 0.5, 0.5], ["Ni", "2h", 0.5, 0.5, 0.3327], ["Ni", "4i", 0, 0.5, 0.1632], ["Cu", "1a", 0, 0, 0]], "relaxed_in": "r²SCAN", "starting_structure": "a calculated one from the Alexandria database"}, "ground_state": {"method": "r²SCAN", "program": "dft", "energy_above_hull_meV_per_atom": 29, "magnetic_order": "ferromagnetic", "kind_of_order_is_decided_in_this_method": false}, "notes_on_the_results": {"notes": ["Spin–orbit coupling is added to the collinear state by second variation. In r²SCAN the spin moments within atomic spheres are Ti −0.09, Ni1 0.69, Ni2 0.04, Ni3 0.08, Ni4 0.36, Cu 0.06 μB.", "The easy axis comes out as c. Spins at right angles to it, along a, cost 0.0038 meV per magnetic atom more, so K = 0.023 MJ/m³, to within about 0.047 from the k-points and how they are summed. K is too near its error, so which direction is easier isn't settled.", "In meV per magnetic atom, the energy along a less that along c is made of +0.0057 from spin–orbit coupling in second variation with smearing, −0.0005 from removing the smearing and −0.0014 from the dipolar fields between the atoms (without a sample's shape). Half the change in each element's spin–orbit energy is Ti +0.0003, Ni +0.0049, Cu +0.0007. That splits what two elements cause together equally between them, and would add up to the first part if second order were exact.", "Orbital moments are means over a site's atoms, projected on orthogonalised (Löwdin) atomic orbitals, in second variation, and positive where parallel to the atom's spin.", "The anisotropy field 2|K|/M would be 0.337 T and the hardness 0.99, but no field, magnetic hardness or energy product is given as a value, since K's sign isn't settled.", "The dipolar part is summed over the spin density of the run without spin–orbit coupling. It leaves out each atom's field on itself, taking an atom to be all the points that lie nearest to it.", "In its projected form, r²SCAN sees the spin density only along the direction that is being tested, so a tilt of the spins away from that direction has no exchange field. Symmetry lets the spins cant when they lie along some of these directions. The projected form leaves out the energy of that canting, which can exceed the whole anisotropy, and reverse its sign.", "The finest k-mesh has 2,304 points. The directions' energies are summed on it by tetrahedra, which have no smearing but converge more slowly with the k-mesh. The density, the spin and orbital moments and the elements' shares have a Gaussian smearing of 0.1 eV. The PAW data and the cutoff, of 528 eV, are the defaults of the DFT code.", "The remaining notes are on the crystal's structure and ground state.", "The magnetic order is undecided, since the lowest states are too close to rank with confidence."]}, "run_times": {"this_property": ["r²SCAN single point (12 atoms, 288 k-points, spin-polarised): 72 s on 4 vCPUs (Intel Xeon).", "NumPy and SciPy, dipolar sum over the spin density: 15 s on 4 vCPUs (Intel Xeon).", "r²SCAN single point with force-theorem magnetic anisotropy, continued from the converged state (12 atoms, 288 k-points, 2,304-point k-mesh for the non-self-consistent bands, spin-polarised): 9.5 min on 4 vCPUs (Intel Xeon).", "Together these used 44 vCPU-minutes."]}}